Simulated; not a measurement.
{"formula": "SrYNiO4", "space_group": "I4mm", "property": "band gap", "method": {"name": "HSE06, without phonons or spin–orbit coupling", "program": "dft", "known_error": "In our tests HSE06 and r²SCAN disagreed on which magnets are half-metals, as on Co₂MnSi and Co₂FeSi, and we have no test of one spin's gap against measurement."}, "notes": ["HSE06 exaggerates a metal's splitting of the spins, and can make a half-metal of one that really has no such gap, or no moments.", "The calculation keeps the crystal's symmetry, so it could miss a gap that needs orbitals or charges to order, or atoms to pair.", "The remaining notes are on the crystal's structure and ground state.", "r²SCAN+U can choose the wrong magnetic order, or give one to a crystal that really has none."], "caution": "The crystal's structure or ground state is in some doubt; see the notes after the results.", "structure": {"cell": {"a": 3.75, "c": 12.083}, "sites": [["Sr", "2a", 0, 0, 0], ["Y", "2a", 0, 0, 0.2801], ["Ni", "2a", 0, 0, 0.6404], ["O", "2a", 0, 0, 0.4653], ["O", "2a", 0, 0, 0.8047], ["O", "4b", 0, 0.5, 0.1548]], "relaxed_in": "r²SCAN+U (U = 2.4 eV on Ni)", "starting_structure": "a guess, made by putting other elements into another crystal's structure, and relaxing or resizing it with learned potentials"}, "values": {"band_gap_eV": 0.0, "gap_of_one_spin_eV": 3.59, "sizes_of_the_largest_moments_within_atomic_spheres_μB": {"Ni": 1.13}}, "ground_state": {"method": "r²SCAN+U", "program": "dft", "energy_above_hull_meV_per_atom": 51, "band_gap_eV": 0.0, "magnetic_order": "ferromagnetic", "kind_of_order_is_decided_in_this_method": false}, "notes_on_the_results": {"notes": ["It is a half-metal in HSE06: the minority spin has a gap of 3.59 eV, with the Fermi level about 1.6 eV above the gap's lower edge.", "In r²SCAN+U it is a half-metal too.", "The remaining notes are on the crystal's structure and ground state.", "The magnetic order is undecided, since the lowest states are too close to rank with confidence.", "The Ni ions lie on a symmetry axis and, by a rough count from the net moment, may have their d level partly filled, and no run started from a Jahn–Teller distortion that alternates from ion to ion. So r²SCAN+U could have missed a gap that needs such a distortion, or an order of the orbitals or charges.", "The crystal comes out as a metal with its U, which suits insulators: a U favours moments, and an order of charges or orbitals that would open a gap can be missed."]}, "run_times": {"this_property": ["HSE06 single point with band energies, 2 runs (7 atoms, 243 k-points, bands at 7 k-points, spin-polarised): 31 to 36 s each on 16 vCPUs (AMD EPYC).", "PBEsol+U single point, 2 runs (7 atoms, 32 k-points, spin-polarised): 5 to 9 s each on 4 vCPUs (Intel Xeon).", "PBEsol+U search for the lowest filling of the orbitals (7 atoms, 32 k-points, spin-polarised, light settings): 11 s on 4 vCPUs (Intel Xeon).", "Together these used 20 vCPU-minutes."]}}